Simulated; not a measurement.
{"formula": "YbYV2O8", "space_group": "I-4m2", "property": "magnetic ground state among collinear orders", "method": {"name": "r²SCAN", "program": "dft", "known_error": "On compounds of Ce, Yb and the actinides in our tests, it told rightly whether a magnet has a net moment or is an antiferromagnet in 29 of 41, and gave moments to 30 of 43 that have no magnetic order. Its competing phases and elements may have used any of our builds. Put on one zero, their energies agreed within 0.13 meV per atom in nine of ten, but about one magnetic run in fifty ended in another state."}, "notes": ["The moments are spins alone, and a site's is that within a sphere whose radius is about 0.4 of its atom's shortest bond.", "The values with spin–orbit coupling rest on a further run, with no atom moved and the spins started along c. All the others leave it out.", "r²SCAN binds trivalent Yb too weakly, by about 0.6 eV for each Yb atom beyond its usual error, and divalent YbCl₂ by 0.4, in our tests against measurement. It also puts Yb's filled 4f levels too high, which narrows the gap of a compound of divalent Yb or closes it.", "Beside the open 4f shell of trivalent Ce, Eu or Yb, the gap in r²SCAN usually opens at the 4f levels, and was 4 to 8 times too narrow in our tests on five oxides.", "With spin–orbit coupling a gap in r²SCAN is usually too narrow, so it needn't be nearer the real one than the gap without."], "caution": "Some of these results are doubtful; see the notes after them.", "values": {"magnetic_order": "antiferromagnetic", "kind_of_order_is_decided_in_this_method": false, "net_moment_μB_per_formula_unit": 0.0, "site_moments_μB": {"Yb": [0.96, -0.96]}, "with_spin_orbit": {"sizes_of_spin_moments_μB": {"Yb": 0.88}}, "without_it_on_the_same_k_points": {"sizes_of_spin_moments_μB": {"Yb": 0.96}}, "list_of_orders_from_another_structure_or_filling": [{"order": "the ground state's order (spins opposed in half of the Yb–Yb pairs at 5.91 Å, none at 6.26 Å and all at 7.09 Å)", "energy_meV_per_magnetic_atom": -269}, {"order": "spins opposed in all of the Yb–Yb pairs at 5.91 Å, none at 6.26 Å and none at 7.09 Å", "energy_meV_per_magnetic_atom": -129}, {"order": "spins opposed in half of the Yb–Yb pairs at 5.91 Å, all at 6.26 Å and half at 7.09 Å", "energy_meV_per_magnetic_atom": -128}, {"order": "parallel spins", "energy_meV_per_magnetic_atom": 0}]}, "structure": {"cell": {"a": 7.089, "c": 6.255}, "sites": [["Yb", "2a", 0, 0, 0], ["Y", "2c", 0, 0.5, 0.25], ["V", "2b", 0, 0, 0.5], ["V", "2d", 0, 0.5, 0.75], ["O", "8i", 0.184, 0, 0.6755], ["O", "8i", 0.314, 0, 0.0765]], "relaxed_in": "r²SCAN", "starting_structure": "a guess, made by putting other elements into another crystal's structure, and relaxing or resizing it with learned potentials"}, "ground_state": {"method": "r²SCAN", "program": "dft", "energy_above_hull_meV_per_atom": 1}, "notes_on_the_results": {"notes": ["By their coarse meshes of k-points, the list's energies can be several meV off.", "The runs in the list of orders had another structure, spin state or filling of the orbitals than the ground state, so their energies don't measure the coupling of its spins.", "The magnetic order is undecided, since the states that were compared may fill their orbitals differently. The values are for the one that ends lowest. Spins are opposed in half of the Yb–Yb pairs at 5.91 Å and in none at 6.26 Å. The spins form alternating (110) layers, 5.0 Å apart.", "This is the lowest state found from 14 collinear starts. The list's distances and energies, per Yb, are from rougher runs with fewer k-points, on the structure to which parallel spins first relaxed. With the full k-points, and relaxed only where that promised a gain, this state lies 134 meV per Yb below parallel spins. Relaxing this order promised next to no gain, so its structure is the one to which the parallel start relaxed. The list leaves out further states, from +3.5 up. In the list, the state at 0 is a metal.", "In our runs on such 4f spins, the parallel order and the best opposed one mostly lie within a few meV, so a difference this large probably comes from another filling of the 4f orbitals. So the order is in doubt.", "Parallel spins gain 135 meV per Yb on leaving the crystal's symmetry, under which the electrons share a degenerate level's orbitals equally. That comes from filling some of those orbitals rather than others, together with the distortion, and mostly from the filling if the atoms hardly move. The comparison of the orders allows for it.", "Spin–orbit coupling, which the search of orders leaves out, splits an f shell's levels by itself, so the real crystal may gain nothing by distorting."]}}